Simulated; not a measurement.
{"formula": "Tl2BaNb2O7", "space_group": "C2/m", "property": "relaxed structure and formation energy", "method": {"name": "r²SCAN+rVV10", "program": "our DFT code", "known_error": "On layered crystals in our tests, it missed measured formation enthalpies by 0.08 eV per atom and volumes by 1.9% on average. Its competing phases and elements may have used any of our builds. Put on one zero, their energies agreed within 0.13 meV per atom in nine of ten, but about one magnetic run in fifty ended in another state."}, "notes": ["A learned potential took the relaxation's first steps, and DFT finished it. No distortion of lower symmetry was looked for, except any that an order of spins or orbitals brings, so the crystal may be unstable against one.", "The values with spin–orbit coupling rest on a further run, with no atom moved. All the others leave it out. In our tests on six compounds, our DFT code and VASP differed by 0.01 eV per atom on average in the coupling's effect on the formation energy.", "The hull is built from a list of measured and predicted phases of these elements, in the same method. Most of those were relaxed by a learned potential and then loosely by DFT, which in a few left the potential's cell as it was.", "In our tests the cohesive energies of 22 transition metals missed by 0.4 eV per atom on average, and a compound carries its elements' errors in proportion.", "Without spin–orbit coupling, which lowers free atoms of Tl, Pb, Bi and Po, the cohesive energy is too high.", "A label such as O1 counts that element's sites, in the structure's order.", "The formation energy is relative to hcp Tl, bcc Ba, bcc Nb and O₂ molecules.", "Our list of phases has no other structure of this formula, so none was compared.", "The gap in r²SCAN+rVV10 is typically 20 to 30% too narrow, by our tests."], "structure": {"cell": {"a": 5.713, "b": 5.681, "c": 11.465, "beta": 100.59}, "sites": [["Tl", "4i", 0.187, 0, 0.3942], ["Ba", "2a", 0, 0, 0], ["Nb", "4i", 0.4118, 0, 0.8094], ["O", "2b", 0, 0.5, 0], ["O", "4i", 0.3826, 0, 0.6463], ["O", "8j", 0.1902, 0.2509, 0.8239]], "relaxed_in": "r²SCAN+rVV10", "before_relaxation": {"source": "a calculated one from the Alexandria database", "space_group": "C2/m", "cell": {"a": 5.833, "b": 5.785, "c": 11.809, "beta": 100.26}, "sites": [["Tl", "4i", 0.1917, 0, 0.3899], ["Ba", "2a", 0, 0, 0], ["Nb", "4i", 0.4095, 0, 0.8129], ["O", "2b", 0, 0.5, 0], ["O", "4i", 0.387, 0, 0.6518], ["O", "8j", 0.1934, 0.2504, 0.8267]]}}, "values": {"formation_energy_eV_per_atom": -2.572, "energy_above_hull_meV_per_atom": 0, "cohesive_energy_eV_per_atom": 5.94, "band_gap_eV": 1.94, "gap_is_direct": false, "least_direct_gap_eV": 2.53, "density_g_per_cm3": 7.66, "volume_Å3_per_atom": 15.24, "magnetic_order": "none", "formation_energy_with_spin_orbit_eV_per_atom": -2.544, "band_gap_with_spin_orbit_eV": 1.92, "least_direct_gap_with_spin_orbit_eV": 2.52, "dimensions_of_bonding": 3, "is_polar": false, "nearest_neighbours_Å": {"Nb–O": 1.85, "Tl–O": 2.59, "Ba–O": 2.81}, "neighbours": {"Tl": "6 O at 2.59 to 3.06 Å [1 more O at 3.20 Å]", "Ba": "12 O (4 at 2.81, 6 at 2.84 and 2 at 2.86 Å) [BaO₁₂ cuboctahedron]", "Nb": "6 O at 1.85 to 2.15 Å [NbO₆ octahedron, uneven bonds, angles 84 to 99°]", "O1": "2 Nb at 2.15 Å (180° apart) and 4 Ba (2 at 2.84 and 2 at 2.86 Å)", "O2": "1 Nb at 1.85 Å and 4 Tl (1 at 2.59, 2 at 2.89 and 1 at 2.90 Å)", "O3": "2 Nb at 1.93 and 2.11 Å (169° apart), 2 Ba at 2.81 and 2.84 Å and 1 Tl at 3.06 Å"}, "shortest_distances_of_other_pairs_Å": {"Ba–Nb": 3.49, "Tl–Tl": 3.52, "Tl–Nb": 3.56}, "lowest_mixture_of_other_formulas": [{"formula": "TlNbO3", "space_group": "Cc", "share_of_atoms": 0.5, "formation_energy_eV_per_atom": -2.359, "structure_is_from": "the Materials Project"}, {"formula": "Ba5Nb4O15", "space_group": "P-3m1", "share_of_atoms": 0.4, "formation_energy_eV_per_atom": -3.279, "structure_is_from": "the Materials Project"}, {"formula": "Tl2O", "space_group": "R-3m", "share_of_atoms": 0.1, "formation_energy_eV_per_atom": -0.68, "structure_is_from": "the Materials Project"}], "energy_above_that_mixture_meV_per_atom": -13}, "notes_on_the_results": {"notes": ["Through its 6 O, Tl shares a face with 1 Nb, edges with 3 Tl, 1 Ba and 2 Nb, and corners with 6 Tl (Tl–O–Tl 94 to 158°), 2 Ba and 1 Nb. Through its 12 O, Ba shares faces with 4 Ba and 8 Nb, edges with 2 Tl, and corners with 4 Tl and 4 Ba. Through its 6 O, Nb shares faces with 1 Tl and 4 Ba, edges with 2 Tl, and corners with 1 Tl and 5 Nb (Nb–O–Nb 169 to 180°).", "No moments survive from a start with parallel spins.", "The band gap is indirect, from the zone-boundary point k = (0.5, 0.5, −0.5) to Γ. The least direct gap lies at the zone-boundary point k = (0, 0, 0.5). Here k is in the reciprocal axes of the conventional cell."]}, "run_times": {"relaxation_and_ground_state": ["The learned potential PET-MAD, first guess at the structure, which DFT may not use (12 atoms): 14 s on 4 vCPUs (AMD EPYC).", "Our DFT code, r²SCAN+rVV10 single point, 2 runs (12 atoms, 48 k-points): 9 s and 15 s (spin-polarised) on 4 vCPUs (Intel Xeon).", "Our DFT code, r²SCAN+rVV10 relaxation, 2 runs (12 atoms): 11 s (243 k-points, 2 steps) and 12 s (48 k-points, 10 steps) on 16 vCPUs (Intel Xeon).", "Our DFT code, r²SCAN+rVV10 single point with band energies (12 atoms, 48 k-points, bands at 107 k-points): 9 s on 16 vCPUs (Intel Xeon).", "Our DFT code, r²SCAN+rVV10 single point with band energies (12 atoms, 48 k-points, bands at 27 k-points): 14 s on 4 vCPUs (Intel Xeon).", "Our DFT code, r²SCAN+rVV10+SOC single point with band energies (12 atoms, 48 k-points, bands at 11 k-points): 8 s on 16 vCPUs (Intel Xeon).", "Together these used 14 vCPU-minutes."]}}